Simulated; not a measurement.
{"formula": "BaRh", "space_group": "Cmcm", "property": "plasma frequency and Fermi velocity", "method": {"name": "r²SCAN", "program": "The DFT code and BoltzTraP2 26.3.1", "known_error": "In our tests on 28 metals, its plasma frequencies missed the measured ones by 13% in the median and were mostly too high, most of all in the magnets Fe and FeSn, at 1.7 and 2.6 times the measured."}, "notes": ["BoltzTraP2 interpolated the bands from 288 irreducible k-points. The sums over the Fermi surface are at 300 K, without spin–orbit coupling. The plasma frequency is Drude's, unscreened. All electrons are taken to have one mean free path λ, which isn't calculated. Correlations that make electrons heavier are left out."], "structure": {"cell": {"a": 4.876, "b": 10.713, "c": 4.66}, "sites": [["Ba", "4c", 0, 0.1461, 0.25], ["Rh", "4c", 0, 0.4655, 0.25]], "relaxed_in": "r²SCAN", "starting_structure": "a calculated one, made by putting other elements into a structure from the Materials Project or the Crystallography Open Database and relaxing it with the learned potential PET-OMat"}, "values": {"plasma_frequency_eV": 2.97, "rms_fermi_velocity_1e5_m_per_s": 4.15, "resistivity_times_mean_free_path_1e-16_ohm_m2": 26.0, "lowest_plasma_frequency_eV": 2.01, "highest_plasma_frequency_eV": 4.17, "resistivity_times_mean_free_path_along_best_axis_1e-16_ohm_m2": 14.8, "resistivity_times_mean_free_path_along_worst_axis_1e-16_ohm_m2": 43.2}, "ground_state": {"method": "r²SCAN", "program": "dft", "energy_above_hull_meV_per_atom": 6, "magnetic_order": "none"}, "notes_on_the_results": {"notes": ["The plasma frequency is 4.17 eV along c, 2.24 along a and 2.01 along b, with a root mean square of 2.97. On their own k-mesh, these sums have 0.60 states per eV and atom at the Fermi level.", "The resistivity times λ is 14.8 × 10⁻¹⁶ Ω m² along c, 40.3 along a and 43.2 along b, with a harmonic mean of 26.0.", "The remaining notes are on the crystal's structure and ground state.", "The crystal lies 6 meV per atom above another structure of this formula, one from Alexandria in space group R-3m."]}, "run_times": {"this_property": ["r²SCAN single point with band energies, 3 runs (4 atoms, 420 k-points): from 17 s (bands at 117 k-points) to 35 s (bands at 320 k-points) on 4 vCPUs (Intel Xeon), summing to 72 s.", "BoltzTraP2, band interpolation and Boltzmann transport, 2 runs (4 atoms, 3 bands): 3 s (117 irreducible k-points) and 3 s (288 irreducible k-points) on 4 vCPUs (AMD EPYC).", "Together these used 5.2 vCPU-minutes."]}}